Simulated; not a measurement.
{"formula": "Pd5AlSi", "space_group": "P4/mmm", "property": "surface energy and work function", "of": {"face": "(0 0 1)", "terminations": ["2 Pd, with Si at 1.44 Å beneath it as cut", "PdAl, with 2 Pd at 1.93 Å beneath it as cut"]}, "method": {"name": "r²SCAN on a slab", "program": "dft", "known_error": "In our r²SCAN tests, work functions were 0.2 eV too low on average and up to 0.7 (37 faces of 16 crystals), and five elements' mean surface energies within 21% of measurement; compounds' are untested."}, "notes": ["The surface stress is rough: in our test on one face of a metal, it went from 0.8 to 1.9 N/m with the mesh and the thickness.", "The cut breaks 26.0 Pd–Al (2.75 Å) and 26.0 Pd–Pd (2.75 Å) bonds per nm², for the two new faces together.", "The slab's two sides differ, so its energy and stress are their means, and any pair of numbers is in the order of the terminations.", "The slab is bare and stoichiometric. A learned potential (PET-OMat) chose its cut and starting positions, from which r²SCAN relaxed it, with its middle held. A reconstruction may have been missed, and no other thickness was tried."], "values": {"mean_surface_energy_J_per_m2": 1.53, "work_function_eV": [4.79, 4.55], "mean_tensile_surface_stress_averaged_over_directions_N_per_m": 2.3, "outer_atoms_move_out_from_slab_middle_A": [{"Pd": -0.19}, {"Pd": 0.09, "Al": -0.25}]}, "structure": {"cell": {"a": 3.926, "c": 6.729}, "sites": [["Pd", "1a", 0, 0, 0], ["Pd", "4i", 0, 0.5, 0.2866], ["Al", "1c", 0.5, 0.5, 0], ["Si", "1b", 0, 0, 0.5]], "relaxed_in": "r²SCAN", "starting_structure": "a calculated one from the Alexandria database", "slab": {"atoms": 28, "thickness_A": 13.5, "surface_cell": {"a": 5.55, "b": 5.55, "gamma": 90.0}}}, "ground_state": {"method": "r²SCAN", "program": "dft", "energy_above_hull_meV_per_atom": 22, "magnetic_order": "none"}, "notes_on_the_results": {"notes": ["Relaxing doubles the face's cell."]}, "run_times": {"this_property": ["The learned potential PET-OMat, first guess at the structure, which DFT may not use (7 atoms): 9 s on 4 vCPUs (AMD EPYC).", "The learned potential PET-OMat, screening and relaxations of candidate slabs, 3 runs (at most 112 atoms): from 57 s (1 face) to 4.3 min (13 faces) on 16 vCPUs (AMD EPYC), summing to 6.2 min.", "r²SCAN relaxation in a fixed cell, 5 runs (cell with vacuum): from 22 s (28 atoms, 49 k-points, 4 steps) to 50 s (28 atoms, 60 k-points, 5 steps) on 16 vCPUs, summing to 3.2 min.", "r²SCAN single point, 8 runs: from 17 s (28 atoms, 100 k-points, cell with vacuum) to 97 s (28 atoms, 98 k-points, cell with vacuum) on 16 vCPUs, summing to 6.8 min.", "r²SCAN single point, 2 runs (7 atoms): 45 s (2,142 k-points) and 72 s (1,960 k-points) on 4 vCPUs (Intel Xeon).", "Together these used 4.5 vCPU-hours.", "These runs were for 5 cuts of its faces together."]}}